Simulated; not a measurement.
{"material": "LiNi2P2", "space_group": "I4/mmm (139)", "method": "Plane-wave PAW DFT in our DFT code, on a perfect, fully ordered crystal, which may really be disordered, or stable only at another pressure or temperature. The main method, r²SCAN, relaxed it at 0 K within its space group, and searched its primitive cell for a lower electronic or magnetic state. Its Fermi surface is in r²SCAN, PBEsol, LAK (the meta-GGA of Lebeda, Aschebrock and Kümmel) and HSE06, all from that structure and any moments, with no further search. Spin–orbit coupling is left out unless it's named. The interpolated bands were cut into sheets at a row of energies, for a thermal mean at 295 K, and Chambers's formula was summed over the electrons' semiclassical orbits on them, without magnetic breakdown. Except in any section on phonons, the scattering isn't calculated. Every state is assumed to have either the same mean free path λ or the same relaxation time, whose size then cancels from the weak-field Hall coefficient.", "definitions": "The Hall tensor R is that of E = (R B) × J, and is negative for electrons. Its mean is a third of its trace. The Hall density is 1/|eR|, from that mean, and counts the carriers only for a single round pocket. ρλ is the resistivity times an equal path, and its mean is that of the mean conductivity. The Hall mobility is the size of the mean R over the mean resistivity, so in an anisotropic metal it mixes directions. It's left out where the anisotropy is extreme, or puts it above the mobility for every choice of axes. The ballistic conductance is per area of the named plane. x lies along a, y in the plane of a and b, and z at right angles to both.", "tests": "Our tests, as shares of a Hall tensor's largest component (or of 0.5e-10 m³/C, if that is more), for assumed scattering: in the main method, finer meshes and sheets moved about 4,000 metals' tensors at 0 K by a median 0.3%, about one in 100 by over 10%, and the worst by 56%. Our own sum over the triangles stands in for the orbits where the usual sheets failed, where ρλ differs over tenfold between directions, or where the tensors at 0 and 295 K lie very far apart. In PBEsol, VASP with BoltzTraP2 repeated 131 cells of up to 8 atoms within a median 2.5% for equal paths and 5% for equal times, though a tenth were over about 20% off, and the worst 73%. The finer settings moved the mean transverse magnetoresistance at 100 T nm by a median 0.3% of itself and up to 20%, where it's over 0.001%. HSE06's k-mesh is twice as coarse as the others', and neither it nor the phonons' meshes were tested.", "lab_check": "Our Hall coefficients missed their lab check, which was fixed beforehand for equal paths. In 15 nonmagnetic compounds at room temperature, two of them silicides and none an aluminide, the main method's differed from the measured ones by a median 59%, with one sign wrong, and 5 of 14 elements' signs were wrong too. For equal times the compounds' differed by 57%, with no sign wrong. With the phonons' own scattering they differed by 39%, with no sign wrong, in the 14 that gave a value. Most of the measurements are of films or were read off figures, and three doubtful ones were left out. Other studies of three of our worst misses, which we looked for only afterwards, differ from those used by up to tenfold and lie nearer to ours, so these figures may overstate our errors up to twofold.", "series": ["Crystals in I4/mmm with 2 Ni, 2 P and 1 X in the primitive cell: Hall coefficients"], "doubts": ["Some of these results are doubtful; see the notes after them."], "with_the_phonons'_scattering": "Its phonons weren't calculated, so its stability is unchecked too.", "Hall_coefficient_at_295_K_for_assumed_scattering_1e-10_m3_C": {"r²SCAN": {"equal_mean_free_paths": {"field along a": -1.96, "field along c": 0.413, "mean": -1.17}, "equal_relaxation_times": {"field along a": -1.5, "field along c": -0.107, "mean": -1.04}}, "PBEsol": {"equal_mean_free_paths": {"field along a": -1.9, "field along c": 0.49, "mean": -1.1}, "equal_relaxation_times": {"field along a": -1.39, "field along c": 0.046, "mean": -0.914}}, "LAK": {"equal_mean_free_paths": {"field along a": -2.04, "field along c": 0.327, "mean": -1.25}, "equal_relaxation_times": {"field along a": -1.61, "field along c": -0.197, "mean": -1.14}}, "HSE06": {"equal_mean_free_paths": {"field along a": -1.89, "field along c": 0.587, "mean": -1.06}, "equal_relaxation_times": {"field along a": -1.28, "field along c": -0.056, "mean": -0.873}}}, "its_mean_for_equal_paths": {"sign": "All 4 methods with a value have it negative, though they share that assumption.", "range_across_methods_1e-10_m3_C": 0.19, "as_percent_of_their_mean_size": 17.0}, "from_that_mean": {"r²SCAN": {"sign": "as of electrons", "Hall_density_1e22_per_cm3": 5.35, "Hall_density_per_atom": 0.681, "Hall_mobility_for_each_nm_of_path_cm2_V_s": 1.03}, "PBEsol": {"sign": "as of electrons", "Hall_density_1e22_per_cm3": 5.66, "Hall_density_per_atom": 0.721, "Hall_mobility_for_each_nm_of_path_cm2_V_s": 0.986}, "LAK": {"sign": "as of electrons", "Hall_density_1e22_per_cm3": 4.98, "Hall_density_per_atom": 0.634, "Hall_mobility_for_each_nm_of_path_cm2_V_s": 1.1}, "HSE06": {"sign": "as of electrons", "Hall_density_1e22_per_cm3": 5.87, "Hall_density_per_atom": 0.749, "Hall_mobility_for_each_nm_of_path_cm2_V_s": 0.941}}, "by_band_in_r²SCAN_for_equal_paths": {"about": "The bands near the Fermi level, upwards in energy, but for those with next to no part. Two that a screw axis sticks together on a face of the zone count as one.", "bands": [{"percent_of_the_conductivity": 5.6, "part_of_the_mean_Hall_coefficient_1e-10_m3_C": 1.05}, {"percent_of_the_conductivity": 66.5, "part_of_the_mean_Hall_coefficient_1e-10_m3_C": -1.5}, {"percent_of_the_conductivity": 27.9, "part_of_the_mean_Hall_coefficient_1e-10_m3_C": -0.72}]}, "magnetoresistance": {"about": "The rise of the resistivity in a field, in % and to no finer than 0.001, for equal paths. It depends only on the field times the path. A mean is over fields and currents along x, y and z. These values have no lab check.", "transverse_mean": {"r²SCAN": {"100 T nm": 1.1, "1000 T nm": 31.0}, "PBEsol": {"100 T nm": 1.1, "1000 T nm": 31.0}, "LAK": {"100 T nm": 1.1, "1000 T nm": 31.0}, "HSE06": {"100 T nm": 1.1, "1000 T nm": 31.0}}, "longitudinal_mean": {"r²SCAN": {"100 T nm": 0.55, "1000 T nm": 16.0}, "PBEsol": {"100 T nm": 0.55, "1000 T nm": 16.0}, "LAK": {"100 T nm": 0.57, "1000 T nm": 16.0}, "HSE06": {"100 T nm": 0.59, "1000 T nm": 16.0}}, "in_r²SCAN_at_100_T_nm": {"field along x": {"current along x": 0.48, "current along y": 1.1, "current along z": 1.4}, "field along y": {"current along x": 1.1, "current along y": 0.48, "current along z": 1.4}, "field along z": {"current along x": 0.9, "current along y": 0.9, "current along z": 0.69}}}, "Fermi_surface": {"r²SCAN": {"rho_lambda_1e-16_ohm_m2": {"along a": 11.0, "along c": 11.9, "mean": 11.3}, "mean_speed_1e5_m_s": 4.69, "ballistic_conductance_1e15_S_m2": {"(001)": 0.618, "(100)": 0.685, "(110)": 0.672, "(101)": 0.676, "(111)": 0.666}}, "PBEsol": {"rho_lambda_1e-16_ohm_m2": {"along a": 10.9, "along c": 11.7, "mean": 11.2}, "mean_speed_1e5_m_s": 4.56, "ballistic_conductance_1e15_S_m2": {"(001)": 0.63, "(100)": 0.688, "(110)": 0.677, "(101)": 0.68, "(111)": 0.671}}, "LAK": {"rho_lambda_1e-16_ohm_m2": {"along a": 11.0, "along c": 12.3, "mean": 11.4}, "mean_speed_1e5_m_s": 4.59, "ballistic_conductance_1e15_S_m2": {"(001)": 0.605, "(100)": 0.682, "(110)": 0.667, "(101)": 0.672, "(111)": 0.661}}, "HSE06": {"rho_lambda_1e-16_ohm_m2": {"along a": 10.8, "along c": 12.4, "mean": 11.3}, "mean_speed_1e5_m_s": 6.22, "ballistic_conductance_1e15_S_m2": {"(001)": 0.606, "(100)": 0.694, "(110)": 0.676, "(101)": 0.68, "(111)": 0.67}}}, "at_0_K": {"Hall_coefficient_1e-10_m3_C": {"r²SCAN": {"equal_mean_free_paths": {"field along a": -1.94, "field along c": 0.464, "mean": -1.14}, "equal_relaxation_times": {"field along a": -1.49, "field along c": -0.089, "mean": -1.02}}}, "largest_change_of_a_component_with_finer_meshes_and_sheets_in_r²SCAN": {"equal_mean_free_paths": {"1e-10_m3_C": 0.004, "percent_of_the_largest_component": 0.2}, "equal_relaxation_times": {"1e-10_m3_C": 0.004, "percent_of_the_largest_component": 0.3}}}, "copper_calculated_likewise": {"Hall_coefficient_at_295_K_1e-10_m3_C": {"with_the_phonons'_scattering": {"r²SCAN": -0.399, "PBEsol": -0.389, "RPBE": -0.477}, "equal_mean_free_paths": {"r²SCAN": -0.357, "PBEsol": -0.358, "LAK": -0.35, "HSE06": -0.375}, "equal_relaxation_times": {"r²SCAN": -0.452, "PBEsol": -0.453, "LAK": -0.444, "HSE06": -0.472}}, "transverse_magnetoresistance_at_100_T_nm_percent": {"r²SCAN": 0.027, "PBEsol": 0.027, "LAK": 0.027, "HSE06": 0.028}}, "structure_in_r²SCAN": {"conventional_cell": {"lengths_A": [3.736, 3.736, 9.1333], "angles_deg": [90.0, 90.0, 90.0]}, "primitive_vectors_A": [[-1.868, 1.868, 4.5666], [1.868, -1.868, 4.5666], [1.868, 1.868, -4.5666]], "fractional_sites": [["Li", 0.0, 0.0, 0.0], ["Ni", 0.75, 0.25, 0.5], ["Ni", 0.25, 0.75, 0.5], ["P", 0.3817, 0.3817, 0.0], ["P", 0.6183, 0.6183, 0.0]]}, "notes_on_the_results": {"doubts": ["In HSE06 the program warned of a possible lower state, with a gap or unpaired spins, though true metals can get that warning too. None was searched for.", "For a field along at least one axis, the Hall coefficient's sign depends on the scattering."]}, "run_times": ["r²SCAN relaxation of the crystal, with a search for lower electronic states, in our DFT code (5 atoms): 189 s on 32 vCPUs (AMD EPYC).", "r²SCAN Fermi sheets at 295 K, with their orbits in a magnetic field, in our DFT code (5 atoms): 253 s on 16 vCPUs (Intel Xeon).", "r²SCAN Fermi sheets at 0 K, with their orbits in a magnetic field, in our DFT code, 2 runs (5 atoms): 29 to 70 s each on 16 vCPUs (AMD EPYC, Intel Xeon).", "PBEsol Fermi sheets at 295 K, with their orbits in a magnetic field, in our DFT code (5 atoms): 118 s on 16 vCPUs (Intel Xeon).", "LAK Fermi sheets at 295 K, with their orbits in a magnetic field, in our DFT code (5 atoms): 153 s on 16 vCPUs (Intel Xeon).", "HSE06 Fermi sheets at 295 K, with their orbits in a magnetic field, in our DFT code (5 atoms): 155 s on 16 vCPUs (AMD EPYC 9R45)."]}